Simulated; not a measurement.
{"formula": "WNiPt14", "space_group": "P4/mmm", "property": "orbital make-up of the electronic states", "method": {"name": "r²SCAN, with Löwdin's projections of the states", "program": "our DFT code", "known_error": "In our tests on 61 crystals, our DFT code and VASP agreed within 0.05 eV on a centre and 1 point on a share nine times in ten, but another choice of orbitals often changes a share by 10 to 60% of itself, and typically moves a centre by 0.1 eV, or by 0.3 for an early metal's d and 0.7 for a metal's p."}, "notes": ["Our DFT code projects the states on free atoms' orbitals, made orthogonal by Löwdin's method, and our own script averages over energy, so counts and shares are approximate.", "A shell's centre is the mean energy of the middle 80% of its filled states, over all its element's atoms, and its marks are the means around their 10% and 90% points. Its count includes its share of the bonds, so a formally empty shell has one too.", "Energies are from the Fermi level, and states are counted down to −12 eV, or −17 for W 5d. A shell may have gaps between its marks, so its centre is a mean and needn't be a level. Weight in a distant band can pull a mark far out, and the centre too.", "Densities of states are of both spins, and are converged to about 5%, except beside narrow peaks and in dips. Those at the Fermi level are averaged over about 0.1 eV, so beside a steep edge they take in its tail.", "The rest of the states lies in shells that aren't named, such as most elements' outer s, or in no orbital, as between the atoms. Most metals' empty p shells aren't projected on, so their neighbours' counts and shares take in part of that weight.", "These states are calculated without spin–orbit coupling, which would split Pt 5d and W 5d.", "The remaining notes are on the crystal's structure and ground state.", "r²SCAN can give a metal moments that are too large, or that the real one lacks, and can choose the wrong order."], "structure": {"cell": {"a": 5.537, "c": 7.855}, "sites": [["W", "1a", 0, 0, 0], ["Ni", "1c", 0.5, 0.5, 0], ["Pt", "1b", 0, 0, 0.5], ["Pt", "1d", 0.5, 0.5, 0.5], ["Pt", "2e", 0, 0.5, 0.5], ["Pt", "2f", 0, 0.5, 0], ["Pt", "8r", 0.2497, 0.2497, 0.2404]], "relaxed_in": "r²SCAN", "starting_structure": "a calculated one from the Alexandria database"}, "values": {"filled_shells": {"W 5d": {"electrons_per_atom": 4.7, "centre_eV": -4.03, "lower_mark_eV": -6.8, "upper_mark_eV": -0.9}, "Ni 3d": {"electrons_per_atom": 8.7, "centre_eV": -2.1, "lower_mark_eV": -4.3, "upper_mark_eV": -0.5}, "Pt 5d": {"electrons_per_atom": 8.9, "centre_eV": -3.55, "lower_mark_eV": -6.3, "upper_mark_eV": -0.8}}, "states_at_the_fermi_level_per_eV_per_atom": 1.09, "mean_states_per_eV_per_atom_in_ranges_from_the_fermi_level": {"−1.5 to 0 eV": 1.19, "−0.3 to 0 eV": 1.26, "0 to 0.3 eV": 0.91, "0 to 1.5 eV": 0.63}, "shares_at_the_fermi_level_percent": {"Pt 5d": 83, "Ni 3d": 6, "W 5d": 5, "the rest": 6}, "states_at_the_fermi_level_per_eV_per_atom_of_its_element": {"W 5d": 0.78, "Ni 3d": 1.07, "Pt 5d": 1.03}}, "ground_state": {"method": "r²SCAN", "program": "our DFT code", "energy_above_hull_meV_per_atom": 21, "magnetic_order": "antiferromagnetic"}, "notes_on_the_results": {"notes": ["Within 1.5 eV of the Fermi level the density of states, per eV and atom and averaged over about 0.1 eV, is highest (1.30) at the lower end of that range. Within 1.5 eV of the Fermi level it is lowest (0.39) at +0.80 eV."]}, "run_times": {"this_property": ["Our DFT code, r²SCAN single point with density of states (32 atoms, 147 k-points, 720-point k-mesh for the density of states, spin-polarised): 4.4 min on 16 vCPUs (Intel Xeon)."]}}